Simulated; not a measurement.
{"formula": "FeGe2O4", "space_group": "P4_122", "property": "effective masses", "method": {"name": "r²SCAN+U without spin–orbit coupling or phonons, as the bare bands' conductivity masses, averaged over each edge's carriers at 300 K", "program": "The DFT code and BoltzTraP2 26.3.1", "known_error": "We have no test on magnets, whose masses depend strongly on the functional and the U."}, "notes": ["A carrier's mass is the harmonic mean over directions.", "The distance to the next band is the least at one k-point, among the states within 0.1 eV of the edge.", "A density-of-states mass is that of one band with both spins which would hold as many carriers.", "The moments are held in their order, which a real crystal may have lost at 300 K. Another order, even of nearly the same energy, can halve or double a heavy mass.", "These masses can depend strongly on the U, and with the same U two codes differed by a quarter in one of our tests. Real carriers in such a crystal may hop as small polarons, which are left out.", "Coordinates of k are in the reciprocal axes of the conventional cell.", "The remaining notes are on the crystal's structure and ground state.", "In our tests on oxides, the gap in r²SCAN with a U missed measured ones by 0.5 eV on average, and was about as often too wide as too narrow.", "r²SCAN+U can choose the wrong magnetic order, or give one to a crystal that really has none."], "caution": "Some of these results are doubtful; see the notes after them.", "values": {"electron_mass_mₑ": 0.79, "electron_masses_by_direction_mₑ": {"in the ab plane": 0.69, "along c": 1.1}, "electron_density_of_states_mass_mₑ": 0.5, "effective_density_of_conduction_states_at_300_K_per_cm3": 8.8e+18, "conduction_bottom_at": "Γ", "distance_to_the_next_conduction_band_of_its_spin_eV": 0.59, "distance_to_the_conduction_bottom_of_the_other_spin_eV": 0.22, "hole_mass_mₑ": 1.5, "hole_masses_by_direction_mₑ": {"in the ab plane": 1.1, "along c": 3.8}, "hole_density_of_states_mass_mₑ": 1.8, "effective_density_of_valence_states_at_300_K_per_cm3": 6.1e+19, "valence_top_at": "near k = (0.5, 0.5, 0.11)", "distance_to_the_next_valence_band_of_its_spin_eV": 0.0, "distance_to_the_valence_top_of_the_other_spin_eV": 0.11}, "structure": {"cell": {"a": 6.386, "c": 8.177}, "sites": [["Fe", "4a", 0, 0.2535, 0], ["Ge", "4b", 0.5, 0.2638, 0], ["Ge", "4c", 0.2505, 0.2505, 0.375], ["O", "8d", 0.072, 0.2868, 0.7579], ["O", "8d", 0.29, 0.4882, 0.9878]], "relaxed_in": "r²SCAN+U (U = 2.5 eV on Fe)", "starting_structure": "a calculated one from the Open Quantum Materials Database"}, "ground_state": {"method": "r²SCAN+U", "program": "dft", "energy_above_hull_meV_per_atom": 238, "magnetic_order": "ferromagnetic", "kind_of_order_is_decided_in_this_method": false}, "notes_on_the_results": {"notes": ["HSE06 puts the valence top in the other spin, so the holes' masses may differ from these.", "The remaining notes are on the crystal's structure and ground state.", "The magnetic order is undecided, since the lowest states are too close to rank with confidence.", "The gap depends on the order: in r²SCAN+U and on the same k-points, another state, with opposed spins and no net moment, has a gap that is 0.15 eV wider."]}, "run_times": {"this_property": ["r²SCAN+U single point with band energies, 6 runs (28 atoms, 108 k-points, spin-polarised): from 27 s (bands at 24 k-points) to 2.5 min (bands at 320 k-points) on 16 vCPUs, summing to 11 min.", "BoltzTraP2, band interpolation and Boltzmann transport (28 atoms, 14 bands, 421 irreducible k-points): 10 s on 4 vCPUs (Intel Xeon).", "Together these used 2.9 vCPU-hours."]}}